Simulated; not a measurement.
{"formula": "Nb10Sn3Ge3", "space_group": "Fmm2", "property": "Bader charges", "method": {"name": "r²SCAN, with Bader's analysis of the density", "program": "our DFT code", "known_error": "In our tests on over 100 crystals, our DFT code's and VASP's mean charges of an element differed by 0.01 e in the median, and by about 0.3 e at most, in perchlorates, where our DFT code's match a calculation with all the electrons."}, "notes": ["Sites are numbered by element in the order of the structure's list, and are given only where an element's atoms differ by 0.05 e or more.", "A Bader charge is not an oxidation state: in a salt it's usually smaller, and in an alloy it also counts how the atoms share the space.", "Our own script averages the atoms' charges, and gives any maximum of the density on a bond between two like atoms of a non-metal or metalloid to those atoms.", "Electrons between the atoms, as in an electride, count as an atom's unless the density has a maximum there.", "The values leave out spin–orbit coupling."], "values": {"mean_charges_e": {"Nb": 0.63, "Sn": -0.99, "Ge": -1.11}, "charges_of_unlike_sites_e": {"Nb1": 0.69, "Nb2": 0.67, "Nb3": 0.65, "Nb4": 0.65, "Nb5": 0.5, "Sn1": -1.02, "Sn2": -0.97, "Ge1": -1.19, "Ge2": -1.07}, "mean_basin_volumes_Å3": {"Nb": 16.5, "Sn": 22.4, "Ge": 18.2}}, "structure": {"cell": {"a": 5.177, "b": 14.948, "c": 14.825}, "sites": [["Nb", "8c", 0, 0.1031, 0], ["Nb", "8c", 0, 0.1022, 0.3596], ["Nb", "8c", 0, 0.1704, 0.7885], ["Nb", "8c", 0, 0.1767, 0.5749], ["Nb", "8d", 0.2483, 0, 0.6891], ["Sn", "4a", 0, 0, 0.5175], ["Sn", "8c", 0, 0.1692, 0.1813], ["Ge", "4a", 0, 0, 0.8511], ["Ge", "8b", 0.25, 0.25, 0.4303]], "relaxed_in": "r²SCAN", "starting_structure": "a calculated one from the Materials Project"}, "ground_state": {"method": "r²SCAN", "program": "our DFT code", "energy_above_hull_meV_per_atom": 11, "magnetic_order": "none"}, "run_times": {"this_property": ["Our DFT code, r²SCAN single point with Bader charges (16 atoms, 320 k-points): 38 s on 16 vCPUs (AMD EPYC)."]}}